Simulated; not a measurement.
{"step": "AlH3(N(CH3)3)* → AlH2(N(CH3)3)* + H*", "face": "Pt(111)", "about": "Part of a network of reactions for the thermal atomic layer deposition of Pt on itself. The slab was cut from the crystal at rev-vdW-DF2's lattice (a = 3.954 Å), and is 6.8 Å thick, with its lowest 50% of atoms held. In rev-vdW-DF2's tests of this slab with Cl, CO and an adatom, a finer k-mesh than the energies' moved an energy of adsorption by up to 0.02 eV (1.5%), a wider cell (where the site was the same) by 0.03 eV (1.7%), and more held layers by 0.04 eV (2.7%), where the percentages are of those energies' mean size.", "method": "Plane-wave PAW DFT in our DFT code. rev-vdW-DF2 made the structures and vibrations, from starts that learned potentials proposed, and r²SCAN+rVV10, optB88-vdW and RPBE are single points on those structures. optB88-vdW is close kin to rev-vdW-DF2, so their agreement shows little, and RPBE has no dispersion, so it binds large fragments too weakly. A star marks what is adsorbed. Each fragment is alone in its cell on a clean face, where a film that grows is crowded and rough. Energies are electronic, with no zero-point energy unless they say so. The slab is Pt76, with its lowest 38 atoms held, in a cell of 1.29 nm² by 27.5 Å, with a dipole correction. Its k-mesh is 2×2 shifted for structures and 3×3 shifted for energies, which are extrapolated from a Gaussian smearing of 0.2 eV. Each energy had a search for lower electronic states. rev-vdW-DF2's also tested for a magnet, and the other methods have spin only where it found one. Wavenumbers are with the slab held still, so by the reduced mass the stretch of a bond to one of its atoms is too low, by up to about half where that atom is much the lighter. Reactants and products are each at their lowest found, and apart, from runs that aren't among those timed here. For a metal complex that any cycle doses, a whole silane, H2, O2, O3 and N2O, that is only among the forms in which it lands from the gas. Free molecules and solids were relaxed in rev-vdW-DF2 too, in cells and meshes of their own, and each method has one cutoff for them and the slab. Atoms count as bonded within 1.22 times the sum of their covalent radii plus 0.1 Å, and hollows of different stacking aren't told apart.", "search": "The learned potential PET-MAD began 36 scans and 80 guesses with the bonds half made, and refined the lowest, which it also tried at 24 other places. Another learned potential climbed from 32 copies of the lowest tops. DFT tried 4 of the lowest paths, and a lower one may exist. Moves between sites and conformers are taken to be faster than the step. One calculator jumped between all these structures, which is the likely cause of any warning on its trajectory's energy.", "known_errors": ["Against 15 barriers of small molecules on Ru, Rh, Ir and NiAl, derived from measurements (three are those of functionals that match molecular beams, one of them RPBE), the mean absolute error was 0.41 eV (46% of the mean size) in rev-vdW-DF2, 0.50 (55%) in r²SCAN+rVV10, 0.35 (39%) in optB88-vdW and 0.16 (18%) in RPBE. On average rev-vdW-DF2 put the 7 from the gas 0.56 eV (77%) too low, the 5 splittings on the surface 0.29 eV (31%) too low and the 3 recombinations 0.28 eV (22%) too high. In rev-vdW-DF2, 29 differences between them of over 0.2 eV (0.87 on average) were 58% off, and 86% had the right sign. So rev-vdW-DF2 missed our pass mark (0.2 eV and 25%, with differences under 50% off and 85% right in sign). RPBE met it. Trends between faces are barely tested. No measured case had a halogen, a precursor or a large ligand, or was on Mo or a silicide.", "In all 26 whole reactions that were checked against tabulated enthalpies (of metal halides, carbonyls and RuO₄), all four methods put the way from the gaseous precursor to the film too far uphill, by a mean 1.6 to 1.9 eV a molecule (47% to 57% of the mean size). Their spread doesn't show this error, and how it's shared among the steps is unknown.", "A random 162 steps were searched again on PET-MAD alone, about three times as hard and from another seed. In rev-vdW-DF2 its top was over 0.1 eV lower (about 14% of a typical barrier) in 24, and that much higher in 11. Only 10 of the lower ones were converged saddles that lead to the products, and those were at most 0.5 eV lower.", "As a test of the program alone, VASP made r²SCAN+rVV10 single points on the same structures for 1099 steps of smaller fragments without spin. Its barriers differed from our DFT code's by a mean 0.004 eV (0.6% of their mean size), and by at most 0.03."], "outcome": "On the lowest proposed path DFT found no saddle, and its start relaxed straight to the products. The top is no stationary point: DFT relaxed it with its reacting coordinates held where PET-MAD's path was highest, and with springs on any other bond within the adsorbate that was about to part. Its distances from the slab were held too, as a first relaxation slid away from that point or was otherwise unsound.", "reaction_energy_eV": {"rev-vdW-DF2": -0.31, "r²SCAN+rVV10": -0.35, "optB88-vdW": -0.18, "RPBE": -0.08, "range": "0.27 eV, 117% of their mean size (0.17 eV without RPBE)", "signs": "agree"}, "in_rev-vdW-DF2": {"apart": {"AlH3(N(CH3)3)*": "no bond to the slab", "AlH2(N(CH3)3)*": "no bond to the slab", "H*": "H to 3 Pt"}, "along_the_path": {"top": {"eV_against_the_top_on_the_structures_mesh": 0.0, "parting_Al1–H17_Å": 1.62, "bonded": "no bond to the slab"}, "after": {"eV_against_the_top_on_the_structures_mesh": -3.52, "parting_Al1–H17_Å": 3.05, "bonded": "Al to 3 Pt; H to 1 Pt; H to 2 Pt"}}, "at_the_top": {"bonds_to_the_slab_Å": "none, and the nearest contact is 2.82 Å", "own_bonds_Å": {"Al1–N6": 2.06, "C2–N6": 1.48, "N6–C7": 1.48, "N6–C11": 1.48, "Al1–H15": 1.61, "Al1–H16": 1.61, "Al1–H17": 1.62}, "bader_charge_e": 0.03, "bader_charges_e": {"Al1": 2.23, "C2": 0.3, "N6": -1.11, "C7": 0.27, "C11": 0.28}, "work_function_eV": {"clean": 5.95, "with_it": 6.05}, "largest_move_of_a_slab_atom_Å": 0.01, "wavenumbers_cm-1": "48i 7 16 28 57 70 137 200 212 246 286 292 296 395 412 494 502 511 711 717 747 821 989 990 1032 1081 1084 1208 1227 1229 1378 1386 1409 1423 1424 1425 1437 1452 1459 1727 1804 1817 2889 2894 2929 2967 2968 3015 3028 3029 3048", "structure_Å": "Al1 0.00 0.00 4.81; C2 0.17 -2.92 5.18; H3 0.24 -3.94 4.77; H4 -0.74 -2.83 5.79; H5 1.04 -2.72 5.81; N6 0.13 -1.93 4.08; C7 -1.07 -2.18 3.24; H8 -1.12 -1.42 2.45; H9 -1.01 -3.19 2.79; H10 -1.97 -2.11 3.86; C11 1.37 -2.04 3.28; H12 1.44 -3.04 2.82; H13 1.35 -1.27 2.49; H14 2.24 -1.87 3.93; H15 -1.39 -0.07 5.61; H16 1.37 0.11 5.63; H17 -0.04 0.77 3.39"}}, "notes": ["AlH3(N(CH3)3)* is taken as it lands from the gas, with no full bond from its Al to the slab. A form with one may be much lower, and may be the one in which it lands on another face.", "Past the top further bonds part, to give AlH(N(CH3)3)* + 2 H*, so the path doesn't end at the equation's products, and any backward rate follows only from detailed balance.", "In RPBE the reactant lies above the free molecule at this structure, so that method's rates here mean little."], "doubts": ["Some of these results are doubtful; see the notes after them."], "notes_on_the_results": {"doubts": ["AlH2(N(CH3)3)* has a pose 3.83 eV lower in rev-vdW-DF2 that counts as broken, though its Al–H distance is only 2.25 Å, so its energy depends on where a bond is taken to end.", "On PET-MAD the molecule broke as it landed in 68 of 112 tries, so it probably also has a faster way to split than this one."]}, "run_times": ["a search for a fragment's poses with the learned potential PET-MAD (93 atoms): 902 s on 16 vCPUs (AMD EPYC).", "a search for a step's saddles with the learned potential PET-MAD (93 atoms): 2,926 s on 16 vCPUs (AMD EPYC).", "rev-vdW-DF2 search for a saddle and its ends in our DFT code, with the learned potential PET-MAD choosing the steps (93 atoms): 2,456 s on 16 vCPUs (AMD EPYC).", "rev-vdW-DF2 relaxation of a slab in our DFT code (76 atoms): 85 s on 16 vCPUs (Intel Xeon).", "rev-vdW-DF2 single point on a slab in our DFT code, with a search for lower electronic states, 3 runs (76 to 93 atoms): 122 to 1,345 s each on 16 vCPUs (AMD EPYC, Intel Xeon).", "r²SCAN+rVV10 single point on a slab in our DFT code, with a search for lower electronic states, 2 runs (76 to 93 atoms): 477 to 576 s each on 16 vCPUs (AMD EPYC, Intel Xeon).", "optB88-vdW single point on a slab in our DFT code, with a search for lower electronic states, 2 runs (76 to 93 atoms): 224 to 248 s each on 16 vCPUs (Intel Xeon).", "RPBE single point on a slab in our DFT code, with a search for lower electronic states, 2 runs (76 to 93 atoms): 178 to 190 s each on 16 vCPUs (Intel Xeon).", "searches for saddles and their ends with a learned potential, and not DFT (93 atoms): 10 s on one shared H100.", "rev-vdW-DF2 relaxation of a held top in our DFT code, with the learned potential PET-MAD choosing the steps (93 atoms): 371 s on 16 vCPUs (Intel Xeon).", "rev-vdW-DF2 force constants of an adsorbate by finite differences in our DFT code, 3 runs (93 atoms): 846 to 2,569 s each on 16 vCPUs (AMD EPYC, Intel Xeon)."]}